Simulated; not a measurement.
{"formula": "NaRuO3", "space_group": "R-3", "property": "electric field gradients and quadrupole couplings", "method": {"name": "r²SCAN", "program": "dft", "known_error": "In our tests on 74 crystals, none a known magnet or with a U, 83 quadrupole couplings lay typically 10% from the measured ones, but small ones can be far off, and in four salts with nearly degenerate d orbitals Fe's Mössbauer splittings were mostly 1.6 to 3 times too large."}, "notes": ["The gradients are for atoms at rest. Vzz is the tensor's principal value of largest size. A coupling is the size of eQVzz/h, for the isotope's tabulated quadrupole moment Q (Stone, IAEA, INDC(NDS)-0833, 2021).", "The gradients are those of the magnetic state, whose order, uneven filling of the orbitals or slight distortion can give a site a gradient or an asymmetry that the structure's symmetry forbids. Where it makes a site's atoms differ, the largest is given. An NQR line leaves out the hyperfine field of that order, which would split it.", "The remaining notes are on the crystal's structure and ground state.", "r²SCAN can choose the wrong magnetic order, or give one to a crystal that really has none."], "caution": "Some of these results are doubtful; see the notes after them.", "structure": {"cell": {"a": 5.243, "c": 15.451}, "sites": [["Na", "6c", 0, 0, 0.1393], ["Ru", "6c", 0, 0, 0.3376], ["O", "18f", 0.0077, 0.3874, 0.9313]], "relaxed_in": "r²SCAN", "starting_structure": "a calculated one from the Open Quantum Materials Database"}, "values": {"sites": {"Na": {"Vzz_1e21_V_per_m2": 0.075, "asymmetry": 0.0, "Vzz_axis": "along c", "isotope": "23Na", "quadrupole_coupling_size_MHz": 0.188, "highest_NQR_line_MHz": 0.094}, "Ru": {"Vzz_1e21_V_per_m2": 5.33, "asymmetry": 0.0, "isotope": "101Ru", "quadrupole_coupling_size_MHz": 59.3, "highest_NQR_line_MHz": 17.8}, "O": {"Vzz_1e21_V_per_m2": -4.45, "asymmetry": 0.92, "isotope": "17O", "quadrupole_coupling_size_MHz": 2.75, "highest_NQR_line_MHz": 0.738}}}, "ground_state": {"method": "r²SCAN", "program": "dft", "energy_above_hull_meV_per_atom": 0, "magnetic_order": "antiferromagnetic"}, "notes_on_the_results": {"notes": ["Where the asymmetry is near 1, Vzz's sign and axis say little.", "The remaining notes are on the crystal's structure and ground state.", "Without a U, the gap in r²SCAN of a compound with moments on an open d shell can be several times too narrow.", "The ground state leaves out spin–orbit coupling, which is strong on Ru, and can change or remove the moments, and with them the order and any gap."]}, "run_times": {"this_property": ["r²SCAN single point with electric field gradients (20 atoms, 196 k-points, spin-polarised): 10 s on 16 vCPUs (AMD EPYC)."]}}